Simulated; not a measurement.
{"formula": "RbI", "space_group": "Pm-3m", "property": "band gap", "method": {"name": "HSE06, without phonons or spin–orbit coupling, but for the values that name the coupling", "program": "dft"}, "notes": ["The change that spin–orbit coupling makes to the gap is from HSE06 made self-consistent with it."], "structure": {"cell": {"a": 4.368}, "sites": [["Rb", "1a", 0, 0, 0], ["I", "1b", 0.5, 0.5, 0.5]], "relaxed_in": "r²SCAN+rVV10", "starting_structure": "a calculated one from the Materials Project"}, "values": {"band_gap_eV": 4.56, "gap_type": "indirect", "valence_top_at": "M", "conduction_bottom_at": "Γ", "least_direct_gap_eV": 4.83, "least_direct_gap_at": "Γ", "band_gap_with_spin_orbit_eV": 4.47, "gap_type_with_spin_orbit": "direct, or nearly so", "least_direct_gap_with_spin_orbit_eV": 4.47}, "measured": ["Measured on RbI (phase not stated): band gap 6.26 eV (10 K).", "Measured on RbI (rocksalt, Fm-3m): band gap 6.1 eV.", "Measured on RbI (Fm-3m): optical gap 5.7 eV (lowest absorption peak)."], "ground_state": {"method": "r²SCAN+rVV10", "program": "dft", "energy_above_hull_meV_per_atom": 0, "band_gap_eV": 4.19, "band_gap_with_spin_orbit_eV": 4.12, "magnetic_order": "none"}, "notes_on_the_results": {"on_the_method": {"known_error": "In our tests on ten ionic halides to which it gave 4 to 6 eV, HSE06 was 1.1 to 2.6 eV narrower than the measured band gap."}}, "run_times": {"this_property": ["HSE06 single point with band energies, 2 runs (2 atoms, 54 k-points): 4 s (bands at 1 k-point) and 5 s (bands at 2 k-points) on 16 vCPUs (AMD EPYC).", "HSE06+SOC single point with band energies (2 atoms, 54 k-points, bands at 1 k-point): 12 s on 16 vCPUs (AMD EPYC).", "Together these used 5.6 vCPU-minutes."]}}